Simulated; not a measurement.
{"formula": "V4WRh", "space_group": "C2/m", "property": "electric field gradients and quadrupole couplings", "method": {"name": "r²SCAN", "program": "dft", "known_error": "In our tests on 74 crystals, 83 quadrupole couplings of various elements lay typically 10% from the measured ones, and within 25% four times in five, though small ones can be far off."}, "notes": ["The gradients are for atoms at rest. Vzz is the tensor's principal value of largest size. A coupling is the size of eQVzz/h, for the isotope's tabulated quadrupole moment Q (Stone, IAEA, INDC(NDS)-0833, 2021). A site's number counts its element's sites in the structure's order.", "Spin–orbit coupling is left out, which can move the gradients at and beside W. In our tests it moved some heavy elements' by next to nothing, and Bi's in Bi₂Se₃ by over half.", "We haven't compared a gradient at W with measurement, so the known error doesn't cover it."], "caution": "Some of these results are doubtful; see the notes after them.", "values": {"sites": {"V1": {"Vzz_1e21_V_per_m2": 2.15, "asymmetry": 0.11, "Vzz_axis": "at 74° to its shortest bond (to V)", "isotope": "51V", "quadrupole_coupling_size_MHz": 2.7, "highest_NQR_line_MHz": 0.578}, "V2": {"Vzz_1e21_V_per_m2": -1.3, "asymmetry": 0.83, "Vzz_axis": "at 36° to its shortest bond (to V)", "isotope": "51V", "quadrupole_coupling_size_MHz": 1.63, "highest_NQR_line_MHz": 0.324}, "W": {"Vzz_1e21_V_per_m2": 21.0, "asymmetry": 0.28}, "Rh": {"Vzz_1e21_V_per_m2": 9.02, "asymmetry": 0.25}}}, "structure": {"cell": {"a": 9.543, "b": 3.013, "c": 6.002, "beta": 108.38}, "sites": [["V", "4i", 0.3284, 0, 0.6658], ["V", "4i", 0.3318, 0, 0.1641], ["W", "2a", 0, 0, 0], ["Rh", "2c", 0, 0, 0.5]], "relaxed_in": "r²SCAN", "starting_structure": "a calculated one from the Alexandria database"}, "ground_state": {"method": "r²SCAN", "program": "dft", "energy_above_hull_meV_per_atom": 15, "magnetic_order": "none"}, "notes_on_the_results": {"notes": ["By Löwdin's projections, V1's d orbitals hold 3.96 electrons, and dxy + dx²−y² − (dxz + dyz)/2 − dz² is +0.12, with z along the axis of Vzz; V2's d orbitals hold 3.94 electrons, and dxy + dx²−y² − (dxz + dyz)/2 − dz² is −0.14, with z along the axis of Vzz. These counts move charge from anions to cations, so they compare only between sites with like neighbours, and to about 0.03 electron. A positive imbalance makes Vzz more positive, but uneven p orbitals, which aren't counted, often outweigh it.", "At W and Rh, a coarser mesh of k-points may change the gradient by up to a quarter, or by 0.04 × 10²¹ V/m² where it is small.", "Where the asymmetry is near 1, Vzz's sign and axis say little."]}, "run_times": {"this_property": ["r²SCAN single point with electric field gradients, 2 runs (6 atoms): 17 s (2,304 k-points) and 33 s (5,445 k-points) on 16 vCPUs (AMD EPYC).", "r²SCAN single point (6 atoms, 1,152 k-points): 34 s on 4 vCPUs (AMD EPYC).", "Together these used 16 vCPU-minutes."]}}